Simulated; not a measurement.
{"formula": "WMo2Te4S2", "space_group": "P3m1", "property": "electric field gradients and quadrupole couplings", "method": {"name": "r²SCAN+rVV10", "program": "dft", "known_error": "In our tests on 74 crystals, 83 quadrupole couplings of various elements lay typically 10% from the measured ones, and within 25% four times in five, though small ones can be far off."}, "notes": ["The gradients are for atoms at rest. Vzz is the tensor's principal value of largest size. A coupling is the size of eQVzz/h, for the isotope's tabulated quadrupole moment Q (Stone, IAEA, INDC(NDS)-0833, 2021). A site's number counts its element's sites in the structure's order.", "Spin–orbit coupling is left out, which can move the gradients at and beside W and Te. In our tests it moved some heavy elements' by next to nothing, and Bi's in Bi₂Se₃ by over half.", "We haven't compared a gradient at W with measurement, so the known error doesn't cover it."], "caution": "The crystal's structure or ground state is in some doubt; see the notes after the results.", "structure": {"cell": {"a": 3.396, "c": 21.187}, "sites": [["W", "1a", 0, 0, 0], ["Mo", "1a", 0, 0, 0.3441], ["Mo", "1b", "1/3", "2/3", 0.686], ["Te", "1a", 0, 0, 0.5986], ["Te", "1a", 0, 0, 0.7734], ["Te", "1b", "1/3", "2/3", 0.2567], ["Te", "1b", "1/3", "2/3", 0.4315], ["S", "1b", "1/3", "2/3", 0.0704], ["S", "1b", "1/3", "2/3", 0.9295]], "relaxed_in": "r²SCAN+rVV10", "starting_structure": "a calculated one from the Alexandria database"}, "values": {"sites": {"W": {"Vzz_1e21_V_per_m2": -20.5, "asymmetry": 0.0}, "Mo1": {"Vzz_1e21_V_per_m2": -4.05, "asymmetry": 0.0, "isotope": "95Mo", "quadrupole_coupling_size_MHz": 2.15, "highest_NQR_line_MHz": 0.646}, "Mo2": {"Vzz_1e21_V_per_m2": -4.1, "asymmetry": 0.0, "isotope": "95Mo", "quadrupole_coupling_size_MHz": 2.18, "highest_NQR_line_MHz": 0.654}, "Te1": {"Vzz_1e21_V_per_m2": -19.3, "asymmetry": 0.0}, "Te2": {"Vzz_1e21_V_per_m2": -19.9, "asymmetry": 0.0}, "Te3": {"Vzz_1e21_V_per_m2": -20.4, "asymmetry": 0.0}, "Te4": {"Vzz_1e21_V_per_m2": -19.2, "asymmetry": 0.0}, "S1": {"Vzz_1e21_V_per_m2": -6.83, "asymmetry": 0.0, "Vzz_axis": "along c", "isotope": "33S", "quadrupole_coupling_size_MHz": 11.5, "highest_NQR_line_MHz": 5.73}, "S2": {"Vzz_1e21_V_per_m2": -6.52, "asymmetry": 0.0, "Vzz_axis": "along c", "isotope": "33S", "quadrupole_coupling_size_MHz": 10.9, "highest_NQR_line_MHz": 5.47}}}, "ground_state": {"method": "r²SCAN+rVV10", "program": "dft", "energy_above_hull_meV_per_atom": 92, "magnetic_order": "none"}, "notes_on_the_results": {"notes": ["By Löwdin's projections, S1's p orbital along the axis of Vzz holds 1.58 electrons, and the two across it 1.41 each on average; S2's p orbital along the axis of Vzz holds 1.57 electrons, and the two across it 1.41 each on average. These counts move charge from anions to cations, so they compare only between sites with like neighbours, and to about 0.03 electron. In our tests an imbalance of under 0.2 electron followed the gradient poorly.", "At W, Mo1, Mo2, Te1, Te2, Te3 and Te4, a coarser mesh of k-points may change the gradient by up to a quarter, or by 0.04 × 10²¹ V/m² where it is small.", "The remaining notes are on the crystal's structure and ground state.", "The ground state's bands, in r²SCAN+rVV10, touch or overlap only slightly, and that functional can close a real gap."]}, "run_times": {"this_property": ["r²SCAN+rVV10 single point with electric field gradients, 2 runs (9 atoms): 21 s (900 k-points) and 29 s (2,304 k-points) on 16 vCPUs (AMD EPYC).", "r²SCAN+rVV10 single point (9 atoms, 450 k-points): 66 s on 4 vCPUs (AMD EPYC).", "Together these used 18 vCPU-minutes."]}}